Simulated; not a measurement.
{"formula": "Ag2CdSnSe2S2", "space_group": "Fmm2", "property": "point defect", "of": {"defect": "Se vacancy"}, "method": {"name": "DD-RSH-CAM supercell at one k-point, with the atoms held where r²SCAN+rVV10 left them after a search in PBEsol, and corrected for its size", "program": "VASP 6.6.1, with our DFT code for the band gap and the permittivities, and pydefect 0.10.1 for the correction", "known_error": "Seven anion vacancies' levels were 0.2 eV from measured ones on average."}, "notes": ["Those differ slightly, which adds to the error of any difference between the runs, and can by itself fail a check.", "Charges from +2 to 0 were calculated, in a supercell of 48 atoms whose images lie 11.1 Å apart. There, at one mean-value k-point, away from Γ, VASP relaxed seven defect structures with PBEsol, and then, with r²SCAN+rVV10, the best at each charge that the defect held. A relaxation stops, often at its first step in the second functional, once it is predicted to gain under 4 meV more in the first or 8 meV in the second, and that gain is counted. One that runs out of steps may have up to 50 meV left. The size correction (after Kumagai and Oba) uses a static permittivity of 9.5 to 10.8 by axis, from our DFT code's perturbation theory with r²SCAN. That functional gives this crystal a direct gap of only 0.35 eV, so the permittivity is a rough one, from a coarse k-mesh that avoids the points of high symmetry.", "VASP then ran DD-RSH-CAM on three of the defect's structures and on the perfect cell, with the atoms held. Those are the states that were stable in r²SCAN or might become so, and the hybrid hasn't tested any other charge. The valence-band top is the perfect cell's highest level, moved by r²SCAN's step from its k-point to the true top, and the gap of 1.2 eV is DD-RSH-CAM's by our DFT code. These values leave out spin–orbit coupling, which hardly changes the ground state's gap. DD-RSH-CAM's share of exact exchange falls from 100% at short range to 12% at long range, which is the inverse of the crystal's electronic permittivity, and is half way between at 0.4 Å.", "The remaining notes are on the crystal's structure and ground state.", "r²SCAN+rVV10 puts Cu's and Ag's filled d levels too high, so such a compound's gap is typically 0.6 to 1.1 eV too narrow, and can close."], "caution": "Some of these results are doubtful; see the notes after them.", "values": {"host_band_gap_eV": 1.21, "stable_charges": [1, 0], "further_charges_may_be_stable": true, "transition_levels": [{"charges": "+1/0", "above_valence_band_eV": 0.22, "below_conduction_band_eV": 0.99}]}, "structure": {"cell": {"a": 8.147, "b": 8.372, "c": 12.096}, "sites": [["Ag", "8b", 0.25, 0.25, 0], ["Cd", "4a", 0, 0, 0.2307], ["Sn", "4a", 0, 0, 0.7364], ["Se", "8c", 0, 0.2445, 0.8604], ["S", "8d", 0.2376, 0, 0.6143]], "relaxed_in": "r²SCAN+rVV10", "starting_structure": "a calculated one from the Open Quantum Materials Database"}, "ground_state": {"method": "r²SCAN+rVV10", "program": "our DFT code", "energy_above_hull_meV_per_atom": 24, "magnetic_order": "none"}, "notes_on_the_results": {"notes": ["As the Fermi level rises through the gap, the defect's charge goes from +1 to 0. (+1/0) lies 0.22 eV above the valence-band top and 0.99 eV below the conduction-band bottom. No negative state was found to be stable in the gap.", "Counting from the valence-band top, the study from r²SCAN+rVV10's energies, in HSE06's gap of 0.9 eV, has no level in the gap.", "At a charge of +1, with one unpaired electron and 68% of the atoms' spin on one Sn, two S and one Se, its nearest Sn (at first 2.54 Å away) moves about 0.3 Å inwards, its 2 nearest Ag (at first 2.65 Å away) move about 0.55 Å outwards, and its nearest Cd (at first 2.65 Å away) moves about 0.7 Å outwards. At a charge of 0, its nearest Sn (at first 2.54 Å away) moves about 0.6 Å inwards, its 2 nearest Ag (at first 2.65 Å away) move about 0.55 Å outwards, and its nearest Cd (at first 2.65 Å away) moves about 0.55 Å outwards.", "At a charge of +2, DD-RSH-CAM leaves a force of 1.1 eV/Å, net of any in the perfect cell, on an atom of a localised state that misses being stable by 0.09 eV, so that state might gain up to some tenths of an eV by relaxing.", "No run was made at a negative charge, since the search stops where PBEsol shows no level of the defect's own for more electrons, so such a state isn't ruled out."]}, "run_times": {"this_property": ["Our DFT code, r²SCAN DFPT permittivity and Born charges with their ground state (8 atoms, 180 k-points, further k-points of its own for the field's response): 62 s on 16 vCPUs (AMD EPYC).", "Our DFT code, RPA@r²SCAN dielectric matrix at one q-point with its ground state (8 atoms, 4 k-points, 860 empty bands, 150 eV screening cutoff): 32 s on 16 vCPUs (AMD EPYC).", "Our DFT code, DD-RSH-CAM single point (8 atoms, 75 k-points): 71 s on 16 vCPUs (AMD EPYC).", "Our DFT code, DD-RSH-CAM's screened stand-in single point with band energies (8 atoms, 75 k-points, bands at 1 k-point): 90 s on 16 vCPUs (AMD EPYC).", "Our DFT code, r²SCAN single point, 2 runs (8 atoms): 11 s (45 k-points) and 28 s (180 k-points) on 4 vCPUs (AMD EPYC).", "Our DFT code, r²SCAN single point with band energies, 3 runs (8 atoms, 128 k-points): from 12 s (bands at 4 k-points) to 45 s (bands at 110 k-points) on 4 vCPUs (AMD EPYC), summing to 77 s.", "Our DFT code, HSE06 single point with band energies (8 atoms, 75 k-points, bands at 1 k-point): 93 s on 16 vCPUs (AMD EPYC).", "Our DFT code, HSE06 single point (8 atoms, 75 k-points): 62 s on 16 vCPUs (AMD EPYC).", "Our DFT code, r²SCAN single point with band energies (8 atoms, 5×5×5 k-mesh, bands at 4 k-points): 15 s on 4 vCPUs (AMD EPYC).", "Our DFT code, r²SCAN DFPT permittivity and Born charges with their ground state (8 atoms, 45 k-points): 8.3 min on 4 vCPUs (AMD EPYC).", "Our DFT code, r²SCAN DFPT Γ-point phonons with their ground state (8 atoms, 45 k-points): 12 min on 16 vCPUs (AMD EPYC).", "pydefect, finite-size charge corrections, 8 runs: 2 to 4 s each on 4 vCPUs (AMD EPYC), summing to 19 s.", "Its runs, timed or not, include those on the perfect crystal, and the semilocal search for the defect's structures."]}}